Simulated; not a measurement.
{"formula": "K2Li2ThSe4", "space_group": "C2/m", "property": "spin–orbit splittings at the band edges", "method": {"name": "r²SCAN with spin–orbit coupling", "program": "dft", "known_error": "In our tests on 11 semiconductors with no atom heavier than tellurium, r²SCAN's split-off energies were typically 5% under the measured ones (in Carrier and Wei, arXiv:cond-mat/0403409), while its gaps are usually too narrow, and its spin splittings have had only one test against measurement (Sakano et al., arXiv:1205.3005)."}, "notes": ["The bands, and so the gap, were made self-consistent with spin–orbit coupling, with no atom moved.", "The crystal has an inversion, which with time reversal keeps every level twofold, so no band's spins are split.", "Coordinates of k are in the reciprocal axes of the conventional cell.", "The remaining notes are on the crystal's structure and ground state.", "The gap in r²SCAN+rVV10 is typically 20 to 30% too narrow, by our tests."], "structure": {"cell": {"a": 15.486, "b": 4.279, "c": 7.764, "beta": 110.66}, "sites": [["K", "4i", 0.1387, 0, 0.5633], ["Li", "4i", 0.316, 0, 0.01], ["Th", "2a", 0, 0, 0], ["Se", "4i", 0.1994, 0, 0.1786], ["Se", "4i", 0.4822, 0, 0.2421]], "relaxed_in": "r²SCAN+rVV10", "starting_structure": "a calculated one from the Alexandria database"}, "values": {"r²SCAN_gap_without_the_coupling_eV": 2.61, "r²SCAN_gap_with_the_coupling_eV": 2.55, "valence_top_at": "near k = (0.01, 0.21, −0.01)", "conduction_bottom_at": "near k = (0.86, 0, 0.01)", "valence_spin_splitting_meV": 0, "valence_spin_splitting_coefficient_α_eV_Å": 0, "conduction_spin_splitting_meV": 0, "conduction_spin_splitting_coefficient_α_eV_Å": 0}, "ground_state": {"method": "r²SCAN+rVV10", "program": "dft", "energy_above_hull_meV_per_atom": 12, "magnetic_order": "none"}, "notes_on_the_results": {"notes": ["Without the coupling, neither edge is a threefold level that lies clear of the other bands, so no split-off energy is given."]}, "run_times": {"this_property": ["r²SCAN single point, 2 runs (9 atoms): 9 s (48 k-points) and 17 s (160 k-points) on 4 vCPUs (Intel Xeon).", "r²SCAN single point with band energies, 3 runs (9 atoms, 48 k-points): from 9 s (bands at 26 k-points) to 19 s (bands at 88 k-points) on 4 vCPUs, summing to 42 s.", "r²SCAN+SOC single point with band energies (9 atoms, 48 k-points, with a search for the band edges over many further k-points): 10 s on 16 vCPUs (AMD EPYC).", "Together these used 7.2 vCPU-minutes."]}}